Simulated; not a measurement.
{"formula": "HoIr2Si2", "space_group": "P4/nmm", "property": "optical response and colour of a metal", "method": {"name": "r²SCAN", "program": "our DFT code", "known_error": "In our tests on 21 metals, its reflectance near 633 nm missed the measured one by 4 percentage points in the median, but by 19 to 28 in copper, TiN and AuAl₂, and in an earlier test by 38 in VN."}, "notes": ["The spectrum is that of independent particles, without local fields or spin–orbit coupling. The free electrons' damping isn't calculated, but taken as 0.1 eV. The transitions between bands are smeared by 0.1 eV, and their lifetimes, which would smooth peaks and dips, are left out.", "A reflectance is a flat surface's at normal incidence, and the colour is that of its mirror reflection in daylight. They and ε are means over polarisations. The film is free-standing and has that mean ε, and the sunlight is AM1.5G. The sphere is far smaller than the wavelength, and a value for a range is a mean over photon energy.", "The 4f electrons of Ho are held in the core, so every transition from or to them is missing.", "The lowest plasmon is taken as the first energy at which ε₁ rises through zero with an ε₂ under 2, or under 5 if that zero is sharp. The strongest peak of energy loss can lie far higher. Over 8 eV ε₁ often grazes zero, so the plasmon can be many eV wide, and another zero could have counted. Its energy hasn't been tested against measurement.", "The remaining notes are on the crystal's structure and ground state.", "A real form can lie above another if it is made at high pressure or temperature. DFT can also misrank two forms, as r²SCAN puts rutile above anatase, and hcp Co above bcc.", "Ho is calculated as trivalent, with its 4f electrons held in the core, so their moment and levels are left out. Its PAW file is pslibrary's, regenerated with an added f projector that was set by agreement with VASP.", "The ground state's values with spin–orbit coupling are our DFT code's without it, plus the changes that VASP finds in r²SCAN, since our DFT code can't add it with our PAW files that hold 4f electrons in the core."], "caution": "The crystal's structure or ground state is in some doubt; see the notes after the results.", "structure": {"origin_choice": 2, "cell": {"a": 4.093, "c": 9.807}, "sites": [["Ho", "2c", 0.25, 0.25, 0.2536], ["Ir", "2a", 0.75, 0.25, 0], ["Ir", "2c", 0.25, 0.25, 0.6296], ["Si", "2b", 0.75, 0.25, 0.5], ["Si", "2c", 0.25, 0.25, 0.8693]], "relaxed_in": "r²SCAN", "starting_structure": "a calculated one from the Materials Project"}, "values": {"unscreened_plasma_energy_of_free_electrons_eV": 4.16, "least_unscreened_plasma_energy_over_polarisations_eV": 2.36, "polarisation_of_plasmon_and_onset": "across c", "lowest_plasmon_eV": 20.4, "interband_onset_eV": null, "reflectance_percent": {"450 nm": 46, "550 nm": 48, "633 nm": 53, "650 nm": 53}, "permittivity_at_633_nm": {"ε1": -0.94, "ε2": 17}, "interband_ε2": {"0.5 eV": 42, "0.75 eV": 32, "1 eV": 39, "1.25 eV": 28, "1.5 eV": 17, "2 eV": 16, "3 eV": 10, "5 eV": 8.5}, "plasmonic_quality_−ε1/ε2_at_633_nm": 0.05, "colour_CIELAB": {"L*": 76, "a*": 2, "b*": 4, "C*": 5}, "sunlight_absorbed_by_an_opaque_piece_percent": 45, "daylight_through_a_10_nm_film_percent": 30, "width_of_hyperbolic_range_eV": 0.0, "absorption_of_a_small_sphere_in_water_um2_per_um3": {"400 to 700 nm": 18, "700 to 1350 nm": 6.6}, "mean_interband_ε2_from_800_to_2500_nm": 31}, "ground_state": {"method": "r²SCAN", "program": "our DFT code", "energy_above_hull_meV_per_atom": 29, "magnetic_order_without_4f_moments": "none"}, "notes_on_the_results": {"notes": ["The free electrons' plasma energy is 4.16 eV (4.8 across c and 2.4 along c). The plasmon is given for light polarised across c, where the crystal conducts best. That polarisation's ε₁ first rises through zero at 1.53 eV, but with an ε₂ of 13 that is too damped to count as a plasmon. The lowest zero that is sharp, or has little loss, is the plasmon at 20.40 eV.", "For light polarised across c, the ε₂ of the transitions between bands is already over 1 at 0.3 eV, the lowest energy that is looked at, so no onset is given. A clear window, in which it stays under 1 just above the plasmon, is looked for only where the plasmon lies under 5 eV.", "At 633 nm, by axis, ε is 4.4 + 16i across c and −12 + 19i along c. Depending on the polarisation, it reflects 46% across c and 67% along c, a contrast of 21 points.", "The absorption of a small sphere of it in water has no strong, clear peak between 0.5 and 5 eV, but rises to 41 μm² per μm³ by 5 eV. The sphere's plasmon needs ε₁ near −3.5 and a small ε₂.", "From 1.54 eV to 2.64 eV, ε₁ is negative for one polarisation and positive for another, and that is the widest of several such stretches. But to count as hyperbolic it has to be larger in size than ε₂ in both, and no such range is 0.05 eV wide. Within that stretch it comes nearest at 1.87 eV, where ε is 4.8 + 15i across c and −12 + 25i along c.", "The remaining notes are on the crystal's structure and ground state.", "The crystal lies 29 meV per atom above another structure of this formula, one from the Materials Project in space group I4/mmm."]}, "run_times": {"this_property": ["Our DFT code, r²SCAN single point with independent-particle optics (10 atoms, 384 k-points, 192-point k-mesh for the optics, 136 bands, k·p interpolation between the k-points): 61 s on 4 vCPUs (AMD EPYC)."]}}